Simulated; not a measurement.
{"material": "amorphous W₆₀Zr₂₆Ta₁₄", "nominal_atomic_percent": {"Ta": 14.0, "W": 60.0, "Zr": 26.0}, "how_its_cells_were_made": "The learned potential PET-MAD-S 1.6 cooled 6 melts of about 100 atoms (starting temperature 2800 to 3200 K) at 22 to 25 K/ps, with its pressure corrected to DFT's, to 45% of their starting temperature, and then to 300 K in a few ps. VASP, in r²SCAN at one k-point, without spin, then relaxed each glass's atoms and volume at 0 K. So fast a quench leaves more disorder than a real glass has, and the composition may really crystallise or unmix.", "cell": "Number 6 of 6. One cell's values scatter about the glass's.", "atoms_in_the_cell": {"Ta": 14, "W": 60, "Zr": 26}, "structure": {"method": "A learned potential's quench, relaxed in r²SCAN by VASP.", "cubic_cell_side_angstrom": 12.274, "positions_angstrom": {"Ta": [[9.09, 10.28, 4.17], [0.22, 6.1, 10.13], [0.0, 3.07, 11.09], [9.35, 1.34, 2.74], [4.71, 4.86, 4.14], [5.44, 8.17, 10.33], [5.36, 2.37, 6.16], [6.76, 2.83, 3.39], [7.67, 6.39, 11.8], [3.52, 0.51, 0.75], [10.25, 4.81, 6.07], [0.16, 9.17, 11.09], [9.8, 2.32, 9.77], [4.09, 7.79, 3.22]], "W": [[3.97, 10.35, 1.95], [9.46, 10.09, 7.11], [0.05, 1.04, 1.07], [0.04, 1.32, 8.59], [2.01, 0.47, 2.97], [5.65, 7.83, 7.64], [5.86, 4.54, 1.2], [6.44, 5.72, 9.2], [9.85, 10.13, 9.89], [8.37, 3.81, 1.19], [1.6, 3.78, 8.8], [9.44, 4.15, 3.58], [10.19, 4.65, 11.58], [4.91, 5.58, 11.23], [11.74, 10.76, 8.05], [1.16, 10.95, 0.85], [1.64, 9.95, 6.51], [6.59, 9.27, 3.54], [3.71, 9.37, 8.35], [2.66, 7.47, 11.08], [0.72, 0.09, 5.74], [7.24, 6.0, 2.73], [9.34, 0.17, 8.25], [1.72, 3.04, 1.08], [9.2, 5.56, 9.45], [6.13, 7.13, 4.98], [6.8, 1.23, 8.52], [11.26, 3.63, 1.54], [3.45, 12.21, 5.79], [2.19, 8.48, 1.11], [11.58, 5.76, 3.7], [5.2, 0.79, 10.71], [11.25, 4.23, 8.5], [11.43, 0.01, 10.64], [8.1, 8.09, 9.19], [7.83, 9.34, 11.49], [1.37, 7.27, 3.52], [7.43, 9.06, 6.18], [3.03, 4.28, 6.52], [2.8, 2.22, 4.73], [10.58, 2.11, 6.86], [5.44, 5.15, 6.83], [4.61, 3.26, 9.02], [10.16, 7.65, 11.44], [7.43, 4.72, 5.17], [2.35, 4.6, 11.1], [8.04, 6.48, 7.05], [4.29, 3.05, 11.97], [1.35, 8.47, 8.68], [4.45, 0.08, 8.3], [0.62, 3.22, 6.37], [9.93, 6.11, 1.58], [9.82, 1.8, 0.12], [8.56, 2.16, 5.27], [0.44, 6.0, 0.64], [1.95, 11.52, 8.49], [10.33, 12.19, 5.53], [5.72, 10.93, 12.24], [2.63, 1.73, 7.49], [4.01, 2.75, 2.43]], "Zr": [[4.71, 9.84, 5.56], [3.37, 6.2, 8.76], [3.21, 7.2, 5.9], [11.57, 11.48, 3.12], [10.86, 7.78, 8.31], [8.15, 0.08, 10.95], [3.27, 5.63, 1.32], [1.94, 9.96, 3.74], [9.29, 7.22, 4.45], [2.24, 1.31, 10.55], [0.66, 6.11, 6.79], [1.75, 4.62, 3.73], [7.04, 11.99, 5.94], [6.49, 1.53, 0.88], [6.61, 10.58, 8.9], [3.3, 10.36, 11.05], [5.44, 8.02, 0.81], [5.15, 0.16, 3.45], [7.9, 3.56, 7.76], [11.95, 2.22, 3.92], [10.36, 10.85, 0.41], [11.64, 8.98, 5.36], [11.65, 8.49, 2.0], [7.63, 11.33, 1.89], [7.19, 3.42, 10.83], [8.56, 8.49, 1.7]]}}, "density": {"method": "The volume that VASP's r²SCAN gave after the learned potential's quench.", "known_error": "Against 31 measured amorphous metals it was 3% high on average, and its root-mean-square error in a change was 9%.", "g_per_cm3": 14.3}, "resistivity": {"method": "Calculated by the Kubo–Greenwood formula, in r²SCAN without spin, by our plane-wave PAW DFT code, at 500 eV on a shifted 3×3×3 mesh. The formula's delta function is broadened to a half-width of 0.1 eV at 1/e of its height. The conductivity is averaged over the axes. The structure is VASP's relaxed one, with no thermal motion, so the temperature enters only by the Fermi function. Spin–orbit coupling, localisation beyond the cell, and a real sample's impurities, voids and surfaces are left out.", "known_error": "It narrowly missed our bar on 93 measured amorphous metals with under 40% of Mn, Fe and Co. It was about 10% low on average, and the root-mean-square error of the logarithm was 26% (32% among films), against 53% for one constant. By a split made afterwards, the 71 that are based on transition metals give 21% against 28%, with 83% of clearly different pairs in the right order, where our bar is 85%. All ten that measure over 300 µΩ cm came out at 0.4 to 0.7 of that. Only one of the 93 held nitrogen, and none was a boride or phosphide of an early transition metal.", "at_300_k_microohm_cm": 161.0, "at_other_broadenings_microohm_cm": {"0.05 eV": 160.0, "0.2 eV": 158.0, "0.4 eV": 147.0}, "notes_on_the_results": {"cautions": ["Among the checked alloys that were calculated at 100 to 200 µΩ cm, one constant did as well as this method (22%), so a small difference from another such alloy may not be real."]}}, "density_of_states": {"method": "Our sums over the same levels, in r²SCAN without spin, by our plane-wave PAW DFT code, each broadened by exp(−x²/s²) with s = 0.15 eV, and counting both spins.", "known_error": "It wasn't checked against measurements. A measured Sommerfeld coefficient is larger than the bare one, by the electrons' coupling to vibrations and spins.", "at_the_fermi_level_per_ev_and_atom": 0.78}, "run_times": ["r²SCAN ground state and Kubo–Greenwood sums in our DFT code (100 atoms): 386 s on 16 vCPUs (AMD EPYC)."]}